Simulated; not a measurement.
{"formula": "La2Pd4AgAl3", "space_group": "P-4m2", "property": "relaxed structure and formation energy", "method": {"name": "r²SCAN", "program": "dft", "known_error": "On alloys and other crystals with few anions or none in our tests, it missed measured formation enthalpies by 0.05 eV per atom and volumes by 1.5% on average. Its competing phases and elements may have used any of our builds. Put on one zero, their energies agreed within 0.13 meV per atom in nine of ten, but about one magnetic run in fifty ended in another state."}, "notes": ["A learned potential took the relaxation's first steps, and DFT finished it. No distortion of lower symmetry was looked for, except any that an order of spins or orbitals brings, so the crystal may be unstable against one.", "The hull is built from a list of measured and predicted phases of these elements, in the same method. Most of those were relaxed by a learned potential and then loosely by DFT, which in a few left the potential's cell as it was.", "In our tests the cohesive energies of 22 transition metals missed by 0.4 eV per atom on average, and a compound carries its elements' errors in proportion.", "The states at the Fermi level are averaged over about 0.1 eV.", "A label such as Pd1 counts that element's sites, in the structure's order.", "The formation energy is relative to double hcp La, fcc Pd (ferromagnetic in r²SCAN, unlike the real metal; the moments lower that metal by about 10 meV per Pd atom), fcc Ag and fcc Al.", "Our list of phases has no other structure of this formula, so none was compared."], "structure": {"cell": {"a": 4.363, "c": 10.546}, "sites": [["La", "2g", 0, 0.5, 0.2492], ["Pd", "1a", 0, 0, 0], ["Pd", "1b", 0.5, 0.5, 0], ["Pd", "2g", 0, 0.5, 0.6482], ["Ag", "1c", 0.5, 0.5, 0.5], ["Al", "1d", 0, 0, 0.5], ["Al", "2g", 0, 0.5, 0.8848]], "relaxed_in": "r²SCAN", "before_relaxation": {"source": "a calculated one from the Alexandria database", "space_group": "P-4m2", "cell": {"a": 4.367, "c": 10.669}, "sites": [["La", "2g", 0, 0.5, 0.2499], ["Pd", "1a", 0, 0, 0], ["Pd", "1b", 0.5, 0.5, 0], ["Pd", "2g", 0, 0.5, 0.65], ["Ag", "1c", 0.5, 0.5, 0.5], ["Al", "1d", 0, 0, 0.5], ["Al", "2g", 0, 0.5, 0.8829]]}}, "values": {"formation_energy_eV_per_atom": -0.772, "energy_above_hull_meV_per_atom": 48, "cohesive_energy_eV_per_atom": 4.56, "band_gap_eV": 0.0, "states_at_fermi_level_per_eV_per_atom": 0.55, "unenhanced_sommerfeld_coefficient_mJ_per_K2_per_mol_of_atoms": 1.3, "density_g_per_cm3": 7.38, "volume_Å3_per_atom": 20.07, "magnetic_order": "none", "dimensions_of_bonding": 3, "is_polar": false, "nearest_neighbours_Å": {"Pd–Al": 2.49, "Pd–Ag": 2.68, "La–Pd": 3.27}, "neighbours": {"La": "8 Pd (4 at 3.27 and 4 at 3.42 Å), 6 Al (4 at 3.39 and 2 at 3.43 Å) and 2 Ag at 3.43 Å", "Pd1 and Pd2": "4 Al at 2.50 Å, 4 Pd at 3.08 Å and 4 La at 3.42 Å", "Pd3": "3 Al (1 at 2.49 and 2 at 2.68 Å), 2 Ag at 2.68 Å and 4 La at 3.27 Å", "Ag": "4 Pd at 2.68 Å, 4 Al at 3.08 Å and 4 La at 3.43 Å [distorted cuboctahedron]", "Al1": "4 Pd at 2.68 Å, 4 Ag at 3.08 Å and 4 La at 3.43 Å [distorted cuboctahedron]", "Al2": "5 Pd (1 at 2.49 and 4 at 2.50 Å) and 4 La at 3.39 Å"}, "shortest_distances_of_other_pairs_Å": {"Al–Al": 3.93}, "lowest_mixture_of_other_formulas": [{"formula": "LaPdAg", "space_group": "Pnma", "share_of_atoms": 0.3, "formation_energy_eV_per_atom": -0.636, "structure_is_by_analogy": true}, {"formula": "LaPd2Al3", "space_group": "P6/mmm", "share_of_atoms": 0.3, "formation_energy_eV_per_atom": -0.877, "structure_is_from": "the Materials Project"}, {"formula": "LaPd3Al2", "space_group": "Pnma", "share_of_atoms": 0.3, "formation_energy_eV_per_atom": -0.915, "structure_is_from": "OQMD"}, {"formula": "PdAl", "space_group": "P2_13", "share_of_atoms": 0.1, "formation_energy_eV_per_atom": -0.926, "structure_is_from": "the Materials Project"}], "energy_above_that_mixture_meV_per_atom": 48}, "notes_on_the_results": {"notes": ["No lower state came from starting with parallel or opposed spins."]}, "run_times": {"relaxation_and_ground_state": ["The learned potential PET-MAD, first guess at the structure, which DFT may not use (10 atoms): 10 s on 4 vCPUs (AMD EPYC).", "r²SCAN single point, 8 runs (10 atoms): from 11 s (192 k-points, light settings) to 34 s (192 k-points, spin-polarised, light settings) on 4 vCPUs (AMD EPYC), summing to 2.7 min.", "r²SCAN single point, 4 runs (20 atoms, spin-polarised, light settings): from 18 s (98 k-points) to 30 s (96 k-points) on 16 vCPUs (AMD EPYC), summing to 86 s.", "r²SCAN relaxation, 2 runs (10 atoms): 14 s (196 k-points, 7 steps) and 17 s (432 k-points, 5 steps) on 16 vCPUs (AMD EPYC).", "r²SCAN single point with band energies (10 atoms, 256 k-points, bands at 115 k-points): 10 s on 16 vCPUs (AMD EPYC).", "Together these used 45 vCPU-minutes."]}}